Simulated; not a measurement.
{"property": "capture of carriers at a defect's level", "host": "wurtzite GaN", "formula": "GaN", "space_group": "P6_3mc", "defect": "F on a site of N next to Si on a site of Ga", "symbol": "F_N–Si_Ga", "level": "(+2/+1)", "series": ["Capture at the levels of F_N–Si_Ga in wurtzite GaN", "Capture at the (+2/+1) level of F_N in wurtzite GaN, alone and with a neighbouring defect", "Capture at the (+2/+1) level of Si_Ga in wurtzite GaN, alone and with a neighbouring defect"], "method": "Every value is calculated by DFT, and not measured, in our plane-wave PAW DFT code. Each is under its method's name: the screened hybrid HSE06; DD-r²SCAN, which is r²SCAN with a share of 1/ε∞ = 0.184 of unscreened exact exchange; the middle-range hybrid HISS; or plain r²SCAN, whose gap is too narrow. The cell has 156 sites, on r²SCAN's lattice, with one mean-value k-point and smooth cutoffs centred on 510 eV (HSE06 and HISS) and 570 eV (DD-r²SCAN and r²SCAN). Each charge's start came from a search of many sites, shapes and spins in r²SCAN and HSE06, on an earlier build. HSE06 relaxed those starts. To find two states that a downhill path joins, one charge's structure is then given the other charge and relaxed. Each method relaxed both states at those spins, and followed each along the line through the minima, with closed shells kept unpolarised. Lower electronic states were searched for at both minima's structures, and not at the other points. The points take a looser SCF tolerance than the default, which moved a test's energy by under 0.2 meV. Where the carrier leaves its orbital on the defect, the difference of the two curves is extended as a straight line. Levels have Kumagai and Oba's correction (Phys. Rev. B 89, 195205), and count from that method's own band edges. The ions beyond the cell are added, as a second vibration that a point charge displaces, to the relaxation energies, Huang–Rhys factors, light, barriers and cross-sections. Cross-sections follow Alkauskas, Yan and Van de Walle (Phys. Rev. B 90, 075202), on each method's anharmonic curves. All take HSE06's electron–phonon coupling with the bands within 26 meV of the edge, uncorrected for the cell's charge, and a point charge's Sommerfeld factor at HSE06's harmonic mean mass. That analysis is by our own code. There is no spin–orbit coupling, dispersion term, vibrational entropy or narrowing of the gap by vibrations.", "lab_check": {"result": "This kind missed most of the marks that were set before it was compared with measurements. Only its levels passed. The figures are HSE06's, mostly for Si, Ge and GaN, and no gate oxide or silicon nitride was checked.", "levels": "Passed in HSE06 and DD-r²SCAN, and missed in the other two. 55 of 57 were found, and missed by 0.13 eV on average (10% of the gap), and by up to 0.67. DD-r²SCAN's missed by 0.13, HISS's by 0.18 and r²SCAN's by 0.28. Differences within a host missed by 0.14 eV, which is 90% of their mean size, though those over 0.2 eV had the right sign in 93% of pairs. The only three in oxides (Ga₂O₃ and ZnO) were all about 0.4 eV too shallow (34 to 71% of their depth). HSE06's gaps of GaN and AlN are 8% too narrow, and the other hybrids' 5 to 16% too wide. Oxides' gaps may be further off.", "relaxation_energies": "Missed. 20 were too large by 0.17 eV on average (53% of the measured mean), as an offset and not a factor, and the other hybrids' were larger still. In GaN about 0.07 eV of that comes from how the measured ones are defined. Changes within a host were good to 28%, and those over 0.1 eV had the right sign in 96% of pairs. Ten phonon energies were 37% too low, largely as they leave out the ions beyond the cell.", "light": "Missed. All 16 energies were too low, by 0.45 eV on average (17%; DD-r²SCAN's missed by 12% and HISS's by 11%) and by up to 1.3 in ZnO, though changes over 0.2 eV within a host all had the right sign. Ten widths in GaN were within 11% on average, but their order was unreliable.", "cross_sections": "Missed badly. 30 of 44 got a value. The 16 that release under three times their relaxation energy were off by a median factor of 10, and by up to 10⁵. The other 14 were off by a median factor of about 6,000, and by up to 10¹⁰ or more, nearly all too low, as were all 7 at attractive centres.", "barriers": "Missed. The cross-sections' own had a value for only 11, which missed by 0.02 eV on average, or as much as their size. Of the 16 classical barriers on the curves, 8 were under 0.1 eV, and the rest were 0.12 to 2.3 eV. So a high barrier or a small cross-section here doesn't show that the real capture is slow."}, "known_error": "A random sample, of 69 levels of 25 defects, was repeated in HSE06 in a cell about twice as large, at one k-point. In gaps over 2 eV the levels moved by 0.3% of the gap on average, the relaxation energies by 1.5% of their mean and the barriers by 5% of theirs. In narrower gaps those were 1.3%, 7% and 27%, the last mostly in a few cases. Cross-sections typically moved under twofold, but at worst by over 10⁵ (in Ge). By the later, fuller set of those repeats, about one in nine distances between the minima, and one in seven Huang–Rhys factors, moved by 10% or more. Searching 26 crossings in all coordinates changed their barriers by about 20% of their mean, and lowered 5 by over 0.1 eV. In a small cell, VASP's HSE06 repeated 172 sums of the two relaxation energies to 0.3% of their mean in the wider gaps, and to 0.5% in the narrower. In one more it ended in another electronic state, and was 55% higher. A barrier that rests on an extended curve is rough. Searching 61 defects again, with three times the random moves, found a lower state at 7 of their 183 stable charges (4%).", "definitions": "Q is the mass-weighted distance along the straight line from the higher charge's minimum (x = 0) to the lower's (x = 1). A charge's relaxation energy is its energy at the other's structure above its own minimum. Its phonon energy is from the cell's curvature along Q about that minimum, and its Huang–Rhys factor counts the phonons in its relaxation. A barrier on the curves is the least classical energy at which the two states meet, with the carrier at its band's edge. Tunnelling or a crossing off the line can make a real activation energy far lower, and a repulsive centre's field adds to it. Marcus's is (released − λ)²/4λ, for the mean relaxation energy λ, where the two are within twofold. A capture is inverted if it releases more than the final charge's relaxation energy. Light's energies are vertical ones, between the level and that band's edge. They're given where they lie in the gap and both charges keep the carrier on the defect, and don't show that it glows. A width is at half height, for a Gaussian. It takes one vibration along the line for all those in the cell, and so is narrower than they would give wherever soft and stiff ones both take part. A cross-section is for direct capture by many phonons alone, into one final structure, and is the coefficient over √(3kT/m), with the density-of-states mass. It leaves out capture through excited or hydrogen-like states, other vibrations, Auger capture and light, so a real one can be far larger. The carrier is taken to be in its band, though many oxides trap holes by themselves. A host's atom between the sites, with an empty site beside it, has sometimes just swung aside by about 1 Å, with its bonds whole. A small v is a vacancy.", "notes_with_values_in_HSE06_unless_they_name_another_method": ["Some of these results are doubtful; see the notes after them."], "band_gap_eV": {"HSE06": 3.21, "DD-r²SCAN": 3.69, "HISS": 4.06, "r²SCAN": 2.36}, "level_above_valence_band_eV": {"HSE06": 1.9, "DD-r²SCAN": 2.18, "HISS": 2.41, "r²SCAN": 1.34}, "distance_between_the_minima_u½Å": {"HSE06": 3.88, "DD-r²SCAN": 3.89, "HISS": 3.85, "r²SCAN": 3.85}, "longest_move_of_an_atom_Å": {"HSE06": 0.23, "DD-r²SCAN": 0.25, "HISS": 0.23, "r²SCAN": 0.23}, "part_of_each_relaxation_energy_from_ions_beyond_the_cell_eV": 0.14, "states": [{"charge": 2, "net_spin_μB": 1, "structure_in_HSE06": "One Si lies 0.37 Å from a 4-fold site of Ga, with 1 F at 1.66 Å and 3 N at 1.73 to 1.74 Å. One F lies 0.66 Å from a 4-fold site of N, with 1 Si at 1.66 Å, 3 Ga at 2.43 to 2.45 Å and 3 N at 2.61 to 2.63 Å. Those two atoms are 1.66 Å apart.", "relaxation_energy_eV": {"HSE06": 1.05, "DD-r²SCAN": 1.07, "HISS": 1.16, "r²SCAN": 0.98}, "phonon_energy_meV": {"HSE06": 21, "DD-r²SCAN": 21, "HISS": 23, "r²SCAN": 21}, "Huang_Rhys_factor": {"HSE06": 44.0, "DD-r²SCAN": 45.0, "HISS": 46.0, "r²SCAN": 42.0}}, {"charge": 1, "net_spin_μB": 0, "structure_in_HSE06": "One Si lies 0.52 Å from a 4-fold site of Ga, with 1 F at 1.61 Å and 3 N at 1.74 Å. One F lies 0.87 Å from a 4-fold site of N, with 1 Si at 1.61 Å, 3 Ga at 2.39 to 2.44 Å and 3 N at 2.52 to 2.55 Å. Those two atoms are 1.61 Å apart.", "relaxation_energy_eV": {"HSE06": 0.92, "DD-r²SCAN": 0.94, "HISS": 1.03, "r²SCAN": 0.83}, "phonon_energy_meV": {"HSE06": 23, "DD-r²SCAN": 24, "HISS": 25, "r²SCAN": 23}, "Huang_Rhys_factor": {"HSE06": 35.0, "DD-r²SCAN": 36.0, "HISS": 38.0, "r²SCAN": 32.0}}], "electron_capture": {"reaction": "F_N–Si_Ga(+2) + e⁻ → F_N–Si_Ga(+1)", "centre": "attractive", "energy_released_eV": {"HSE06": 1.31, "DD-r²SCAN": 1.51, "HISS": 1.65, "r²SCAN": 1.02}, "barrier_rests_on_an_extended_curve_in": "HSE06, DD-r²SCAN and r²SCAN", "barrier_on_the_curves_eV": {"HSE06": 0.06, "r²SCAN": 0.02}, "Marcus's_barrier_eV": {"HSE06": 0.03, "DD-r²SCAN": 0.06, "HISS": 0.07, "r²SCAN": 0.0}, "emitted_light_eV": {"HSE06": 0.39, "DD-r²SCAN": 0.57, "HISS": 0.62, "r²SCAN": 0.19}, "its_width_at_0_K_eV": {"DD-r²SCAN": 0.37, "HISS": 0.39}, "absorbed_light_that_frees_the_carrier_eV": {"HSE06": 2.36, "DD-r²SCAN": 2.59, "HISS": 2.81, "r²SCAN": 2.0}, "doubts_on_the_cross_section": "A value over 2.1e-13 cm² passes what s-wave scattering allows at 300 K, so it only shows that the capture is very fast.", "direct_multiphonon_cross_section_at_300_K_cm²": {"HSE06": 1e-12, "DD-r²SCAN": 2.3e-13, "HISS": 1.2e-13, "r²SCAN": 3.1e-12}, "its_range_among_the_hybrids_in_decades": 0.9, "in_HSE06": {"coupling_eV_per_u½Å": 0.12, "coupling_taken_at": "F_N–Si_Ga(+1)", "Sommerfeld_factor_at_300_K": 15.0, "coefficient_at_300_K_cm³_per_s": 2.7e-05, "cross_section_cm²": {"150 K": 1.2e-12, "450 K": 9.4e-13}, "its_activation_energy_near_300_K_eV": 0.0}}, "hole_capture": {"reaction": "F_N–Si_Ga(+1) + h⁺ → F_N–Si_Ga(+2)", "centre": "repulsive", "energy_released_eV": {"HSE06": 1.9, "DD-r²SCAN": 2.18, "HISS": 2.41, "r²SCAN": 1.34}, "barrier_rests_on_an_extended_curve_in": "DD-r²SCAN", "barrier_on_the_curves_eV": {"r²SCAN": 0.04}, "Marcus's_barrier_eV": {"HSE06": 0.21, "DD-r²SCAN": 0.34, "HISS": 0.4, "r²SCAN": 0.05}, "emitted_light_eV": {"HSE06": 0.85, "DD-r²SCAN": 1.1, "HISS": 1.25, "r²SCAN": 0.37}, "its_width_at_0_K_eV": {"HSE06": 0.44, "DD-r²SCAN": 0.44, "HISS": 0.46}, "absorbed_light_that_frees_the_carrier_eV": {"HSE06": 2.82, "DD-r²SCAN": 3.12, "HISS": 3.44, "r²SCAN": 2.18}, "direct_multiphonon_cross_section_at_300_K_cm²": {"HSE06": 8e-22, "DD-r²SCAN": 3.7e-23, "HISS": 9.2e-24, "r²SCAN": 4.5e-20}, "its_range_among_the_hybrids_in_decades": 1.9, "in_HSE06": {"coupling_eV_per_u½Å": 0.0007, "coupling_taken_at": "F_N–Si_Ga(+2)", "Sommerfeld_factor_at_300_K": 0.0056, "coefficient_at_300_K_cm³_per_s": 8e-15, "cross_section_cm²": {"150 K": 3.3e-23, "450 K": 4.9e-21}, "its_activation_energy_near_300_K_eV": 0.12}}, "agreement_between_methods": {"the_level_lies": {"in the gap's upper half": "HSE06, DD-r²SCAN, HISS and r²SCAN"}, "the_lower_barrier_on_the_curves_is": {"the electron's": "HSE06, DD-r²SCAN and HISS", "neither, within 0.05 eV or both too high": "r²SCAN"}, "the_electron's_capture_is": {"inverted": "HSE06, DD-r²SCAN, HISS and r²SCAN"}, "the_hole's_capture_is": {"inverted": "HSE06, DD-r²SCAN, HISS and r²SCAN"}, "range_of_λ_among_the_hybrids_as_percent_of_its_mean": 11}, "atoms_in_HSE06": {"orbital_that_takes_the_carrier": "By Löwdin's projections at x = 0.5 and one k-point, which can make like atoms differ, it has 18% on Ga3 (mostly p), 16% on Ga2 (mostly p), 16% on Ga1 (mostly p), 5% on N12 (mostly p), 5% on N11 (mostly p) and 5% on N10 (mostly p), and 8% on the half of the atoms that is furthest from the defect.", "bonds_and_near_distances_that_change_most_Å_from_+2_to_+1": ["Ga3–N9 1.912 → 1.975", "Ga3–N8 1.912 → 1.974", "Ga2–N5 1.910 → 1.971", "Ga1–N4 1.908 → 1.969", "Ga1–N6 1.908 → 1.966", "Ga2–N7 1.908 → 1.965"], "columns": "atom | place at x = 0, in Å from the defect's middle | move to x = 1, in Å | moments at x = 0 and 1, in μB | Bader charges likewise", "nearest_atoms": ["Si1 | 0.01 0.01 -0.83 | 0.00 0.00 -0.15 | 0.01 0.00 | 3.17 3.17", "F1 | -0.01 -0.01 0.83 | -0.02 -0.01 -0.20 | 0.09 0.00 | -0.97 -0.96", "N1 | 1.49 0.86 -1.15 | 0.01 0.01 -0.07 | 0.00 0.00 | -1.95 -1.95", "N2 | -1.47 0.86 -1.16 | -0.02 0.01 -0.07 | 0.00 0.00 | -1.95 -1.95", "N3 | 0.01 -1.70 -1.16 | 0.00 -0.02 -0.07 | 0.00 0.00 | -1.95 -1.95", "Ga1 | -1.70 1.00 2.25 | 0.20 -0.11 0.02 | 0.14 0.00 | 1.52 1.36", "Ga2 | 0.02 -1.98 2.25 | 0.01 0.22 0.02 | 0.14 0.00 | 1.52 1.35", "Ga3 | 1.72 0.99 2.25 | -0.20 -0.11 0.02 | 0.16 0.00 | 1.49 1.30", "N4 | -3.14 0.01 1.48 | 0.05 0.01 0.01 | 0.01 0.00 | -1.67 -1.67", "N5 | -1.56 -2.73 1.48 | 0.04 0.04 0.01 | 0.02 0.00 | -1.67 -1.67", "N6 | -1.57 2.74 1.48 | 0.01 -0.04 0.01 | 0.02 0.00 | -1.67 -1.67", "N7 | 1.59 -2.73 1.49 | -0.03 0.03 0.01 | 0.02 0.00 | -1.67 -1.67", "N8 | 1.60 2.74 1.49 | -0.01 -0.05 0.01 | 0.02 0.00 | -1.67 -1.67", "N9 | 3.17 0.01 1.49 | -0.05 0.01 0.01 | 0.02 0.00 | -1.67 -1.67", "N10 | -1.59 0.93 4.15 | 0.00 0.00 0.05 | 0.05 0.00 | -1.67 -1.68", "N11 | 0.02 -1.85 4.15 | 0.00 0.00 0.05 | 0.05 0.00 | -1.67 -1.68", "N12 | 1.63 0.94 4.16 | 0.01 0.00 0.06 | 0.05 0.00 | -1.67 -1.68"]}, "curves_in_HSE06": {"columns": "x | Q in u½Å | the cell's energy in eV above its own minimum, of F_N–Si_Ga(+2) | of F_N–Si_Ga(+1). Brackets mark a point that the curve leaves out, as one charge's electrons are changing their state there or before it, and a dash one that wasn't obtained.", "points": ["-2.56 | -9.91 | 3.038 | –", "-1.63 | -6.33 | 1.240 | (2.626)", "-0.90 | -3.49 | 0.532 | (1.869)", "-0.40 | -1.57 | 0.125 | (1.310)", "0.00 | 0.00 | 0.000 | 0.778", "0.25 | 0.97 | 0.053 | 0.471", "0.50 | 1.94 | 0.217 | 0.223", "0.75 | 2.91 | 0.500 | 0.059", "1.00 | 3.88 | 0.907 | 0.000", "1.39 | 5.39 | 1.801 | 0.163", "1.74 | 6.75 | (2.845) | 0.624", "2.09 | 8.08 | (3.816) | 1.426", "2.43 | 9.40 | – | 2.634"]}, "host_crystal": {"primitive_cell_Å": ["3.1839 0.0000 0.0000", "-1.5920 2.7574 0.0000", "0.0000 0.0000 5.1846"], "supercell_matrix": [[3, -1, 1], [-2, -3, 2], [1, -2, -2]], "nearest_image_Å": 12.6, "means_over_directions_in_r²SCAN": {"optical_permittivity": 5.43, "static_permittivity": 9.95, "mean_longitudinal_optical_phonon_meV": 91}, "masses_of_one_band_and_valley_in_HSE06": {"electron": {"density_of_states": 0.2, "harmonic_mean": 0.2}, "hole": {"density_of_states": 1.4, "harmonic_mean": 0.51}}}, "notes_on_the_results": {"notes_with_values_in_HSE06_unless_they_name_another_method": ["F_N–Si_Ga(+2) is never the lowest charge (a negative U), by at least 0.17 eV: +3 and +1 are equal at 2.08 eV from the valence band's edge.", "In the search for starts this pair at +2 and +1 lay above its separated parts at every Fermi level, so there it isn't bound, and would last only while they can't move."]}, "run_times": ["HSE06 relaxation and search for lower electronic states in our DFT code, 3 runs (156 atoms): 24 to 26 s each on one H100.", "HSE06 in our DFT code: both charges' relaxations, the points of both curves, and the searches for lower electronic states (156 atoms): 205 s on one H100.", "HSE06 relaxation of the perfect supercell, and band edges in the primitive cell, in our DFT code (156 atoms): 16 s on one H200.", "HSE06 electron–phonon couplings with the band edges in our DFT code (156 atoms): 141 s on one H100.", "DD-r²SCAN in our DFT code: both charges' relaxations, the points of both curves, and the searches for lower electronic states (156 atoms): 261 s on one H100.", "DD-r²SCAN relaxation of the perfect supercell, and band edges in the primitive cell, in our DFT code (156 atoms): 23 s on one H200.", "HISS in our DFT code: both charges' relaxations, the points of both curves, and the searches for lower electronic states (156 atoms): 253 s on one H100.", "HISS relaxation of the perfect supercell, and band edges in the primitive cell, in our DFT code (156 atoms): 27 s on one H200.", "r²SCAN in our DFT code: both charges' relaxations, the points of both curves, and the searches for lower electronic states (156 atoms): 823 s on 32 vCPUs (Intel Xeon 6975P-C).", "r²SCAN relaxation of the perfect supercell, and band edges in the primitive cell, in our DFT code (156 atoms): 24 s on 32 vCPUs (AMD EPYC)."]}